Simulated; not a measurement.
{"formula": "Mg", "space_group": "P6_3/mmc", "property": "the elastic constants, and the bulk, shear and Young's moduli", "method": {"name": "small strains, starting from the crystal as relaxed in revPBE+D3", "program": "our DFT code", "run_in": "revPBE+D3", "as_run": ["Our DFT code strained the relaxed crystal, in revPBE+D3."], "in_general": "The cell is strained slightly along each independent direction, its atoms are relaxed, and the elastic constants are read from the stresses, in the ground state's own method and magnetic order. The moduli are Hill's means for a dense polycrystal at 0 K. They say how a perfect crystal gives at first, and nothing of when it yields or breaks. Our DFT code, VASP or ABINIT gives the forces and stresses, and our own scripts fit the constants to them. Outside our DFT code they also relax the atoms, and they correct VASP's stress for its cutoff."}, "notes": ["Our DFT code strained the relaxed crystal, in revPBE+D3."], "structure": {"cell": {"a": 3.115, "c": 5.055}, "sites": [["Mg", "2c", "1/3", "2/3", 0.25]], "relaxed_in": "revPBE+D3", "starting_structure": "a measured one from the Crystallography Open Database"}, "values": {"bulk_modulus_in_GPa": 42, "shear_modulus_in_GPa": 24, "Young's_modulus_in_GPa": 60}, "notes_on_the_results": {"notes": ["Elastic constants in GPa (atoms relaxed under strains of about 2%, x along a and y in the plane of a and b): C₁₁ = 73.2, C₁₂ = 31.2, C₁₃ = 21.1, C₃₃ = 80.9, C₄₄ = 23.7.", "A polycrystal, by Hill's mean: bulk modulus 41.5 GPa, shear modulus 23.7 GPa, Young's modulus 59.8 GPa, Poisson's ratio 0.26."]}, "run_times": {"this_calculation": ["Our DFT code, revPBE+D3 relaxation in a fixed cell for the elastic constants, 2 runs (2 atoms, 10,816 k-points, 1 step): 3 s each on 4 vCPUs (AMD EPYC).", "Our DFT code, revPBE+D3 relaxation in a fixed cell for the elastic constants, 2 runs (2 atoms, 10,816 k-points): 20 s (4 steps) and 30 s (3 steps) on 16 vCPUs.", "Together these used 14 vCPU-minutes."]}}